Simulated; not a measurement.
{"formula": "BaTiO3", "space_group": "R3m", "property": "a dopant's or impurity's charge states, levels and formation energy", "of": {"defect": "Y on Ba's site"}, "series": ["Guests on Ba's site in BaTiO3 (R3m)", "Y on Ba's site in different crystals"], "results": {"r²SCAN": {"method": {"name": "r²SCAN supercell at one k-point, searched from several starting structures in PBEsol, corrected for its size, and set against HSE06's band edges", "program": "VASP 6.6.1 for the supercells and the alignment of the band edges, and our DFT code for the host's permittivities, gap in HSE06 and competing phases, with our own scripts for the search, the relaxations and the size correction", "known_error": "As it's run here, 16 levels of single donors were 0.12 eV from measured ones on average, or 39% of their mean depth. It gave no value for 4 more, which may be the harder ones. The tests of the method as it's run here weren't blind: the calculation, and our rules for which values count, were refined after results on those cases had been seen, though nothing was fitted to them. With earlier builds and no larger supercell, a blind test missed our pass mark on 20 donors, whose depths were 0.15 eV from measured ones on average (75% of the mean depth). Formation energies were checked only for 8 interstitial 3d metals in Si, and were 0.43 eV (16%) from measured ones on average, and mostly too low.", "formation_energies": "They are VASP's, all raised by 0.15 eV, which is our DFT code's difference from it on single points at a charge of +1, each with its own elements. That is because VASP's PAW files here are lighter."}, "values": {"host_band_gap_in_HSE06_eV": 3.96, "stable_charges": [1, 0], "further_charges_may_be_stable": true, "transition_levels": [{"charges": "+1/0", "above_valence_band_eV": null, "below_conduction_band_eV": null}], "formation_energy_with_fermi_level_at_valence_band_top_eV": {"+1": -2.83, "0": null}, "formation_energy_with_fermi_level_in_mid_gap_eV": -0.85, "growth_for_these_energies": {"favours_the_defect": "most", "chemical_potentials_from_elements_at_0_K_eV": {"Y": -2.45, "Ba": -1.69}, "in_equilibrium_with": ["solid TiO from the Materials Project", "solid Y₂TiO₅ from the Materials Project"]}, "unpaired_electrons": {"+1": 0, "0": 1}}, "bader_charges": {"method": "Bader's partition of r²SCAN's density in our DFT code, on VASP's structures and spins, in units of e. They are usually much smaller than formal charges.", "by_the_cell's_charge": {"+1": {"guest": 2.27, "atom_that_it_replaces": 1.58, "nearest_neighbours": [{"element": "O", "count": 6, "mean_charge": -1.32, "in_the_perfect_crystal": -1.29}]}}}, "second_code": {"method": "Our DFT code repeated the stable states in r²SCAN as single points on VASP's structures and spins, with its own PAW files and its own energies of the elements. It then searched each for a lower electronic state, with the spin free and the atoms held. The structures, the band edges, any change in a larger supercell and any hydrogen-like estimate are taken from the first calculation, so those aren't checked. For a localised carrier only the closed shell at its structure was repeated, since its energy is taken from that.", "formation_energy_from_the_elements_in_mid_gap": {"VASP_eV": -1.76, "dft_eV": -1.61, "difference_as_percent": 8.6}, "search_by_charge": {"+1": "It found no state more than 0.05 eV lower."}}}, "HSE06": {"method": {"name": "HSE06 supercell at one k-point, with the atoms relaxed from where r²SCAN left them after a search in PBEsol, and corrected for its size", "program": "Our DFT code, after the semilocal runs in VASP 6.6.1, with our own scripts for the search, the relaxations and the size correction", "known_error": "As it's run here, 19 levels of single donors were 0.10 eV from measured ones on average, or 32% of their mean depth. It gave no value for 1 more, which may be the harder ones. The tests of the method as it's run here weren't blind: the calculation, and our rules for which values count, were refined after results on those cases had been seen, though nothing was fitted to them. With an earlier build of VASP, no larger supercell and the atoms held, a blind test missed our pass mark on 20 donors, whose depths were 0.13 eV from measured ones on average (59% of the mean depth)."}, "values": {"host_band_gap_eV": 4.16, "stable_charges": [1, 0], "further_charges_may_be_stable": true, "transition_levels": [{"charges": "+1/0", "above_valence_band_eV": 3.57, "below_conduction_band_eV": 0.59}]}}, "DD-RSH-CAM": {"method": {"name": "DD-RSH-CAM supercell at one k-point, with the atoms relaxed from where r²SCAN left them after a search in PBEsol, and corrected for its size", "program": "Our DFT code, after the semilocal runs in VASP 6.6.1, with our own scripts for the search, the relaxations and the size correction", "known_error": "As it's run here, 20 levels of single donors were 0.15 eV from measured ones on average, or 50% of their mean depth, and mostly too deep. The tests of the method as it's run here weren't blind: the calculation, and our rules for which values count, were refined after results on those cases had been seen, though nothing was fitted to them. With an earlier build of VASP, no larger supercell and the atoms held, a blind test missed our pass mark on 17 donors, whose depths were 0.19 eV from measured ones on average (79% of the mean depth)."}, "values": {"host_band_gap_eV": 5.19, "stable_charges": [1, 0], "further_charges_may_be_stable": true, "transition_levels": [{"charges": "+1/0", "above_valence_band_eV": 3.89, "below_conduction_band_eV": 1.3}]}}}, "formation_energy_from_the_elements_in_mid_gap": {"about": "The guest comes from its element at 0 K, and any atom that it replaces returns to its own, so no compound limits their chemical potentials. The Fermi level is in the middle of HSE06's gap, and each method has its own lowest charge there. The elements have r²SCAN's structures and magnetic orders in each method, but for weak moments and moves worth under 0.05 eV, and any change that r²SCAN found in a larger supercell is added in each. Unless it's noted otherwise, the r²SCAN and rev-vdW-DF2 values are VASP's, shifted by our DFT code's difference from it on single points in r²SCAN. The HSE06 value comes from the same code and supercells as its levels, with no dispersion forces. The rev-vdW-DF2 value comes from single points in VASP on r²SCAN's structures and spins, at each charge within 0.5 eV of the lowest in r²SCAN. HSE06's and rev-vdW-DF2's formation energies haven't been checked against measurements. HSE06's value rests on elemental Y, and a hybrid is poorly suited to a metal with partly filled d bands.", "r²SCAN": {"program": "VASP, shifted towards our DFT code", "charge": 1, "energy_eV": -1.61}, "HSE06": {"program": "our DFT code", "charge": 1, "energy_eV": -1.69, "by_charge_with_fermi_level_at_valence_band_top_eV": {"+1": -3.77, "0": -0.2}}, "rev-vdW-DF2": {"program": "VASP, shifted towards our DFT code", "charge": 1, "energy_eV": -1.3}, "agreement": {"on_the_sign": "they agree", "spread_eV": 0.39, "spread_as_percent_of_the_mean_size": 25}}, "explaining_quantities": {"about": "These are for the first supercell, and the charges that came out stable, except those whose energy is only an estimate. Each functional relaxes from the last one's structure, and stops once it's predicted to gain under 8 meV more (16 in r²SCAN, after its first step), so distances may be a few hundredths of an Å off its own minimum, or still the last one's. One k-point can split bonds that should be equal, by as much as 6% for a soft centre in a narrow gap, and so a splitting of that size doesn't show a real distortion. A guest's move off its site may be false too. Orbitals are Kohn–Sham ones at the supercell's one k-point, which misses the band edges, and count from that functional's own valence-band top with no correction for the cell's charge, so they aren't transition levels. The nearest atoms needn't all be bonded.", "host_band_edges_on_r²SCAN's_structure_with_the_mean_potentials_aligned": {"r²SCAN": {"valence_band_top_eV": 0.0, "conduction_band_bottom_eV": 2.83}, "HSE06": {"valence_band_top_eV": -0.73, "conduction_band_bottom_eV": 3.23}}, "host_static_permittivity_in_r²SCAN_principal_values": [23.8, 46.5, 46.5], "r²SCAN": {"moments_and_shares": "within VASP's atomic spheres", "nearest_atoms_of_the_replaced_atom_Å": {"O": [2.79, 2.8, 2.8, 2.84, 2.84, 2.84, 2.84, 2.84, 2.84, 2.91, 2.91, 2.91]}, "by_charge": {"+1": {"nearest_atoms_Å": {"O": [2.3, 2.32, 2.35, 2.38, 2.66, 2.74, 2.85, 2.91, 3.23, 3.27], "Ti": [3.23, 3.27]}, "guest_off_its_site_Å": 0.51, "largest_move_of_a_host_atom_Å": 0.17, "the_cell's_moment_μB": 0, "highest_filled_orbital": {"eV": -0.1, "percent_on_the_guest": 0}, "lowest_empty_orbital": {"eV": 2.79, "percent_on_the_guest": 0}}, "0": {"is_settled": false, "nearest_atoms_Å": {"O": [2.3, 2.32, 2.33, 2.35, 2.73, 2.75, 2.86, 2.86, 3.24, 3.28], "Ti": [3.24, 3.27]}, "guest_off_its_site_Å": 0.52, "largest_move_of_a_host_atom_Å": 0.18, "percent_of_the_trapped_carrier_on_the_guest": 0}}}, "HSE06": {"moments_and_shares": "Hirshfeld's and Voronoi's, in our DFT code", "nearest_atoms_of_the_replaced_atom_Å": {"O": [2.77, 2.77, 2.77, 2.84, 2.84, 2.84, 2.84, 2.84, 2.85, 2.93, 2.94, 2.94]}, "by_charge": {"+1": {"nearest_atoms_Å": {"O": [2.26, 2.3, 2.3, 2.37, 2.69, 2.72, 2.9, 2.9, 3.28], "Ti": [3.22, 3.25, 3.31]}, "guest_off_its_site_Å": 0.54, "largest_move_of_a_host_atom_Å": 0.17, "the_cell's_moment_μB": 0, "highest_filled_orbital": {"eV": -0.12, "percent_on_the_guest": 0}, "lowest_empty_orbital": {"eV": 4.22, "percent_on_the_guest": 0}}, "0": {"nearest_atoms_Å": {"O": [2.26, 2.29, 2.3, 2.33, 2.76, 2.77, 2.83, 2.91], "Ti": [3.24, 3.25, 3.27, 3.3]}, "guest_off_its_site_Å": 0.55, "largest_move_of_a_host_atom_Å": 0.2, "the_cell's_moment_μB": 1, "moment_on_the_guest_μB": 0.0, "highest_filled_orbital": {"eV": 2.62, "percent_on_the_guest": 0}, "lowest_empty_orbital": {"eV": 4.34, "percent_on_the_guest": 0}}}}, "DD-RSH-CAM": {"moments_and_shares": "Hirshfeld's and Voronoi's, in our DFT code", "nearest_atoms_of_the_replaced_atom_Å": {"O": [2.77, 2.77, 2.77, 2.84, 2.84, 2.84, 2.84, 2.84, 2.85, 2.93, 2.94, 2.94]}, "by_charge": {"+1": {"nearest_atoms_Å": {"O": [2.25, 2.28, 2.29, 2.36, 2.7, 2.74, 2.9, 2.91], "Ti": [3.21, 3.22, 3.3, 3.31]}, "guest_off_its_site_Å": 0.57, "largest_move_of_a_host_atom_Å": 0.18, "the_cell's_moment_μB": 0, "highest_filled_orbital": {"eV": -0.13, "percent_on_the_guest": 0}, "lowest_empty_orbital": {"eV": 5.26, "percent_on_the_guest": 0}}, "0": {"nearest_atoms_Å": {"O": [2.25, 2.28, 2.29, 2.31, 2.78, 2.78, 2.83, 2.91], "Ti": [3.24, 3.24, 3.25, 3.3]}, "guest_off_its_site_Å": 0.58, "largest_move_of_a_host_atom_Å": 0.21, "the_cell's_moment_μB": 1, "moment_on_the_guest_μB": 0.0, "highest_filled_orbital": {"eV": 2.08, "percent_on_the_guest": 0}, "lowest_empty_orbital": {"eV": 5.38, "percent_on_the_guest": 0}}}}}, "structure": {"host": {"relaxed_in": "r²SCAN", "relaxed_by": "our DFT code", "cell": {"a": 5.68, "c": 6.994}, "sites": [["Ba", "3a", 0, 0, 0], ["Ti", "3a", 0, 0, 0.4865], ["O", "9b", 0.1634, 0.8366, 0.3496]], "starting_structure": "a measured one from the Crystallography Open Database"}, "defect_in_r²SCAN": {"supercell_vectors_Å": [[-5.68, 6.558, -4.663], [2.84, 8.198, 4.663], [5.68, 6.558, -4.663]], "the_16_nearest_atoms_from_the_guest_by_charge_Å": {"+1": [["O", 0.97, 0.91, -1.87], ["O", 2.29, 0.15, 0.33], ["O", -0.39, -1.41, -1.83], ["O", 0.96, -2.15, 0.35], ["O", 0.89, 2.48, 0.36], ["O", -1.78, 0.96, -1.85], ["O", 0.94, -0.61, 2.62], ["O", -1.82, -2.23, 0.38], ["Ti", 2.52, 1.79, -0.92], ["O", -1.86, 2.62, 0.37], ["O", -0.44, 1.79, 2.7], ["Ti", 2.48, -1.57, 1.45], ["O", -3.25, 0.16, 0.36], ["Ti", -0.38, 0.14, -3.29], ["O", -1.83, -0.66, 2.69], ["Ti", -0.39, -3.17, -0.94]], "0, not settled": [["O", 0.97, 0.94, -1.86], ["O", 2.29, 0.18, 0.35], ["O", -0.38, -1.39, -1.83], ["O", 0.96, -2.12, 0.36], ["O", 0.91, 2.54, 0.37], ["O", -1.77, 0.99, -1.85], ["O", -1.81, -2.18, 0.38], ["O", 0.95, -0.57, 2.64], ["Ti", 2.52, 1.84, -0.89], ["O", -1.83, 2.65, 0.37], ["Ti", 2.48, -1.53, 1.47], ["O", -3.26, 0.23, 0.34], ["Ti", -0.37, 0.18, -3.27], ["Ti", -0.38, -3.15, -0.9], ["O", -0.43, 1.84, 2.71], ["O", -1.81, -0.6, 2.71]]}}}, "notes": {"on all the methods": ["Charges from +1 to −1 were calculated, in a supercell of 60 atoms whose images lie 9.8 Å apart. There, at one mean-value k-point, away from Γ, VASP relaxed 19 defect structures with PBEsol, and then, with r²SCAN, the best at each charge that the defect held. A relaxation stops, often at its first step in the second functional, once it is predicted to gain under 4 meV more in the first or 8 meV in the second (16 after its first step), and that gain is counted. One that runs out of steps may have up to 50 meV left. The size correction (after Kumagai and Oba) uses a static permittivity of 24 to 47 by axis. Of the structures in PBEsol, 4 began from random distortions, at a charge of +1. Where PBEsol left other forms near the best there, the lowest few were relaxed in r²SCAN too. That stage found no clearly lower state that is counted.", "At a charge of −1 the extra electrons spread widely from each of the search's usual starting structures that settled in PBEsol, whose conduction band lies too low. So four distorted starting structures were relaxed again at a k-point where that band lies 0.08 eV higher. None gave a settled structure with those electrons localised in the gap. A DX centre isn't ruled out.", "Only the nearest neighbours are listed, so longer bonds may be left out.", "Every value leaves out spin–orbit coupling, which in r²SCAN hardly changes the host's gap.", "The host was relaxed with its symmetry kept. On a coarser k-mesh that both codes took, VASP's gap with the supercell's PAW files differs from our DFT code's in HSE06 by −0.079 eV (−2.0%), and in DD-RSH-CAM by −0.089 eV (−1.8%). The conduction-band bottom is set by our DFT code's gap, so depths below it from VASP's cells would change by as much against VASP's own.", "DD-RSH-CAM's share of exact exchange comes from the electronic permittivity in r²SCAN, and wasn't made self-consistent. Fitted to the screening in the random-phase approximation on r²SCAN's bands, its inverse range is 1.46 Å⁻¹.", "The search can still miss a lower structure. In 91 settled defects of a random sample, twelve further random starting structures at each charge that they held lowered the least energy at some Fermi level by over 0.1 eV in 11, in r²SCAN's first supercell. The median of those falls was 0.4 eV (17% of the gap), and the largest 1.9 eV. Counting unstable charges too, 27 of 424 states fell by over 0.1 eV. This record's values include no such further random structures.", "To scale any error here, 0.1 eV is 2.5% of this crystal's gap in HSE06. The tests and other runs of ours that the methods' notes cite mostly used earlier builds of the programs."], "on r²SCAN": ["Aligned by the mean electrostatic potential, HSE06's valence-band top lies 0.73 eV below r²SCAN's, and its conduction-band bottom 0.41 eV above r²SCAN's, whose gap is 2.83 eV with the supercell's settings. Unless it is said below, a deep level stays put while those edges move, so its depth changes by that edge's shift.", "With r²SCAN, VASP also ran the states that are stable or nearly so in a larger supercell, of 130 atoms whose images lie 12.7 Å apart, but at a charge of 0, a carrier that was held in the first cell didn't stay localised there by our test, which can be too strict. So they all keep the first cell's energies, of which that state's is less sure than usual. In the larger cell the trapped electron kept 22% of its orbital on its leading atom, against 52% in the first. So it isn't settled that the electron traps itself, and its trapped structure may come from the first cell's small size.", "It isn't known whether the defect can turn negative.", "At a charge of +1, it has 8 O at 2.30 to 2.91 Å, where Ba had 12 O at 2.78 to 2.93 Å (of which 4 O are now 3.23 to 3.32 Å away), and lies 0.5 Å off the site. At a charge of 0 the defect has the localised electron. 52% of its orbital is on one Ti, with 18% in all on two more Ti nearby. The first Ti's 6 bonds to O, of 1.85 to 2.18 Å, change by between −0.04 and +0.17 Å.", "The following capture's numbers are only for information, and aren't settled, since the energy of one of its two charges isn't. At a charge of 0 the defect can capture a hole from the valence-band top, which frees 3.62 eV. The atoms then move, by 1.4 amu^½ Å in mass-weighted distance, and give 0.51 eV to phonons, so the emission peaks at 3.11 eV. Of that relaxation, 0.29 eV is the correction for the cell's size, mostly for the ions' polarisation beyond it. The motion and its forces are only those within the cell. By the forces that set off that motion, the phonons' mean energy is 76 meV, and so the Huang–Rhys factor is 6.6. That makes the band 0.46 eV wide at half its height in the cold, and 0.49 eV at 300 K. The two states' parabolas cross 4.8 eV up, which is the classical barrier to capture without light. Any error in HSE06's gap passes into these energies.", "At a charge of 0 the electron was trapped only in the first supercell, so it may be shallow, and that charge's energy and levels aren't settled.", "These numbers aren't settled, and are only for information. With the Fermi level at the valence-band top, the formation energy came out at 0.79 eV at a charge of 0. A localised carrier's energy is from an orbital of the distorted cell without it, and moves with its band edge from r²SCAN to HSE06. Counted from the valence-band top, the runs put the level (+1/0) at 3.62 eV.", "O₂ is taken as no richer than at 1000 K and 1 bar, and all else is at 0 K. With the Fermi level less than 2.83 eV above the valence-band top its energy is below zero, so it would form until it had pushed the Fermi level back.", "Where Y has a partly filled d shell, its levels are less sure, since r²SCAN misplaces such a shell. In such a compound of Ti, HSE06's gap may be too wide as well as too narrow, and the levels' depths err with it. The edges' error also passes into the formation energies of charged states, and of those with a shallow or localised carrier.", "The chemical potentials rest on energies at 0 K in r²SCAN, by our DFT code, of the elements, the host and any competing phases, each relaxed within its symmetry and searched for lower magnetic states in small cells. Those phases were picked from lists of known and predicted crystals by earlier calculations and learned potentials' estimates, so one may have been missed. Unmeasured cells that seem to be only the host with a little of the guest weren't counted.", "The formation energy depends only on the difference between the two chemical potentials, and other pairs may give the same."], "on HSE06": ["Our DFT code then relaxed the perfect cell and two of the defect's structures in HSE06, on the same lattice. The perfect cell's atoms moved by up to 0.04 Å, which gained 0.24 eV, and the defect's structures were given the same moves beforehand. The valence-band top and the gap of 4.16 eV are HSE06's by our DFT code for the crystal's own cell, whose atoms were relaxed likewise, but on a k-mesh and with its symmetry kept. That widened the gap by 0.20 eV.", "At each structure's end our DFT code searched for a lower electronic state, with the net spin free. The atoms were held in that search, so it can miss a state that is lower only once they have moved. For the states that count it found none more than 0.03 eV lower.", "With r²SCAN, VASP also ran the states that are stable or nearly so in a larger supercell, of 130 atoms whose images lie 12.7 Å apart, but at a charge of 0, a carrier that was held in the first cell didn't stay localised there by our test, which can be too strict. So they all keep the first cell's energies, of which that state's is less sure than usual.", "No negative state was found to be stable in the gap (but no starting structure put a second electron into the first one's distortion).", "Counting from the valence-band top, the study from r²SCAN's energies, in HSE06's gap of 3.96 eV on r²SCAN's structure, has (+1/0) at 3.62 eV. That study's energy at a charge of 0 isn't plain r²SCAN's, whose self-interaction tends to spread a carrier. The trapped electron's energy is taken from its orbital, as calculated in the same structure without that carrier. Not all of that study's levels are settled.", "At a charge of +1, it has 8 O at 2.26 to 2.90 Å, where Ba had 12 O at 2.75 to 2.95 Å (of which 4 O are now 3.28 to 3.38 Å away), and lies 0.5 Å off the site. At a charge of 0, with one unpaired electron and 76% of the atoms' spin on one Ti, it has 8 O at 2.26 to 2.91 Å, where Ba had 12 O at 2.75 to 2.95 Å (of which 4 O are now 3.31 to 3.37 Å away), and lies 0.6 Å off the site.", "The defect's own relaxation in HSE06 gained 0.04 eV at +1 and 0.18 eV at 0. With self-interaction taken out, the study in r²SCAN traps an electron 0.34 eV from the conduction-band bottom, at a charge of 0. Methods can differ by half an eV or more on such a carrier, even on one structure.", "The atoms then move, by 2.0 amu^½ Å in mass-weighted distance, and give 0.97 eV to phonons, so the emission peaks at 2.60 eV. Of that relaxation, 0.26 eV is the correction for the cell's size, mostly for the ions' polarisation beyond it. The motion and its forces are only those within the cell. By the forces that set off that motion, the phonons' mean energy is 80 meV, and so the Huang–Rhys factor is 12. That makes the band 0.65 eV wide at half its height in the cold, and 0.69 eV at 300 K. The two states' parabolas cross 1.7 eV up, which is the classical barrier to capture without light. Any error in HSE06's gap passes into these energies. Stiff modes rule the phonons' mean energy, so the Huang–Rhys factor is a lower bound. This hybrid's light, as it's calculated here, wasn't checked against measurement. In r²SCAN a carrier at a charge of 0 didn't stay localised in the larger supercell. The hybrid wasn't run there, so the first cell's small size may be what holds its own, and this capture's numbers are less sure.", "In such a compound of Ti, HSE06's gap may be too wide as well as too narrow, and the levels' depths err with it."], "on DD-RSH-CAM": ["Our DFT code then relaxed the perfect cell and two of the defect's structures in DD-RSH-CAM, on the same lattice. The perfect cell's atoms moved by up to 0.04 Å, which gained 0.33 eV, and the defect's structures were given the same moves beforehand. The valence-band top and the gap of 5.19 eV are DD-RSH-CAM's by our DFT code for the crystal's own cell, whose atoms were relaxed likewise, but on a k-mesh and with its symmetry kept. That widened the gap by 0.26 eV. DD-RSH-CAM's share of exact exchange falls from 100% at short range to 19% at long range, which is the inverse of the crystal's electronic permittivity, and is half way between at 0.3 Å. Where a band edge is made of d levels whose shell isn't full, DD-RSH-CAM's gap can be far too wide: by 1 to 3 eV in the monoxides from MnO to NiO (Liu et al., 2020, J. Phys.: Condens. Matter 32, 015502). In our tests it is 0.7 eV too wide in TiO₂, whose shell is empty, and in LiCoO₂, whose cobalt has no moment, it is 6.5 eV where HSE06 gives 4.2.", "At each structure's end our DFT code searched for a lower electronic state, with the net spin free. The atoms were held in that search, so it can miss a state that is lower only once they have moved. For the states that count it found none more than 0.03 eV lower.", "With r²SCAN, VASP also ran the states that are stable or nearly so in a larger supercell, of 130 atoms whose images lie 12.7 Å apart, but at a charge of 0, a carrier that was held in the first cell didn't stay localised there by our test, which can be too strict. So they all keep the first cell's energies, of which that state's is less sure than usual.", "No negative state was found to be stable in the gap (but no starting structure put a second electron into the first one's distortion).", "Counting from the valence-band top, the study from r²SCAN's energies, in HSE06's gap of 4.0 eV, has (+1/0) at 3.62 eV. That puts (+1/0) 0.34 eV below HSE06's conduction-band bottom. That study's energy at a charge of 0 isn't plain r²SCAN's, whose self-interaction tends to spread a carrier. The trapped electron's energy is taken from its orbital, as calculated in the same structure without that carrier. Not all of that study's levels are settled.", "At a charge of +1, it has 8 O at 2.25 to 2.91 Å, where Ba had 12 O at 2.75 to 2.96 Å (of which 4 O are now 3.31 to 3.40 Å away), and lies 0.6 Å off the site. At a charge of 0, with one unpaired electron and 83% of the atoms' spin on one Ti, it has 8 O at 2.25 to 2.91 Å, where Ba had 12 O at 2.75 to 2.96 Å (of which 4 O are now 3.33 to 3.39 Å away), and lies 0.6 Å off the site.", "The defect's own relaxation in DD-RSH-CAM gained 0.06 eV at +1 and 0.36 eV at 0. With self-interaction taken out, the study in r²SCAN traps an electron 0.34 eV from the conduction-band bottom, at a charge of 0. Methods can differ by half an eV or more on such a carrier, even on one structure.", "Of that relaxation, 0.26 eV is the correction for the cell's size, mostly for the ions' polarisation beyond it. The motion and its forces are only those within the cell. By the forces that set off that motion, the phonons' mean energy is 81 meV, and so the Huang–Rhys factor is 14. That makes the band 0.71 eV wide at half its height in the cold, and 0.74 eV at 300 K. The two states' parabolas cross 1.7 eV up, which is the classical barrier to capture without light. Any error in DD-RSH-CAM's gap passes into these energies. Stiff modes rule the phonons' mean energy, so the Huang–Rhys factor is a lower bound. This hybrid's light, as it's calculated here, wasn't checked against measurement. In r²SCAN a carrier at a charge of 0 didn't stay localised in the larger supercell. The hybrid wasn't run there, so the first cell's small size may be what holds its own, and this capture's numbers are less sure."]}, "run_times": ["HSE06 single point, with a search for lower states, in our DFT code, 2 runs (60 atoms): 120 to 482 s each on 8 vCPUs (AMD EPYC, Intel Xeon).", "HSE06 relaxation, with a search for lower states, in our DFT code, 3 runs (60 atoms): 485 to 1,136 s each on 8 vCPUs (AMD EPYC, Intel Xeon).", "HSE06 band edges of the host in our DFT code (5 atoms): 7 s on 16 vCPUs (AMD EPYC).", "HSE06 relaxation of the host's own cell in our DFT code (5 atoms): 13 s on 8 vCPUs (AMD EPYC).", "HSE06 band edges of the host in our DFT code (5 atoms): 16 s on 8 vCPUs (Intel Xeon).", "DD-RSH-CAM single point, with a search for lower states, in our DFT code, 2 runs (60 atoms): 109 to 670 s each on 8 vCPUs (AMD EPYC, Intel Xeon).", "DD-RSH-CAM relaxation, with a search for lower states, in our DFT code, 3 runs (60 atoms): 395 to 2,602 s each on 8 vCPUs (AMD EPYC).", "DD-RSH-CAM band edges of the host in our DFT code (5 atoms): 13 s on 16 vCPUs (AMD EPYC).", "DD-RSH-CAM relaxation of the host's own cell in our DFT code (5 atoms): 23 s on 8 vCPUs (AMD EPYC).", "DD-RSH-CAM band edges of the host in our DFT code (5 atoms): 83 s on 8 vCPUs (Intel Xeon).", "HSE06 single point of a reference in our DFT code, 2 runs (1 to 2 atoms): 19 to 32 s each on 8 vCPUs (AMD EPYC).", "r²SCAN single point, with a search for lower states, in our DFT code, 3 runs (60 atoms): 39 to 168 s each on 8 vCPUs (AMD EPYC, Intel Xeon).", "r²SCAN single point of a reference in our DFT code, 2 runs (1 to 2 atoms): 2 to 11 s each on 8 vCPUs (AMD EPYC, Intel Xeon)."]}